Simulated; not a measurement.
{"formula": "Sn2S3", "space_group": "Pnma", "property": "relaxed structure and ground state", "method": {"name": "PBEsol", "program": "VASP 6.6.1", "in_general": "The crystal is relaxed with density functional theory in VASP, a plane-wave PAW code, using PBEsol, a GGA functional, with spin. DFT starts from a learned potential's guess (PET-MAD or PET-OMat) where that lies near the starting structure, and from the starting structure too where the guess goes far. A few collinear magnetic orders are tried wherever a moment survives, and the relaxation keeps the starting symmetry unless such an order lowers it. All this is at 0 K, for perfectly ordered crystals, without zero-point energy, spin–orbit coupling, a Hubbard U or long-range dispersion forces. VASP gives the energies, forces and stresses, and our own optimiser moves the atoms and the cell, with the stress corrected for the finite cutoff."}, "structure": {"cell": {"a": 8.798, "b": 3.768, "c": 13.823}, "sites": [["Sn", "4c", 0.0085, 0.25, 0.1687], ["Sn", "4c", 0.1674, 0.25, 0.5513], ["S", "4c", 0.0173, 0.25, 0.3912], ["S", "4c", 0.1564, 0.25, 0.9925], ["S", "4c", 0.2916, 0.25, 0.7141]], "relaxed_in": "PBEsol", "starting_structure": "a measured one from the Crystallography Open Database", "before_relaxation": {"space_group": "Pnma", "cell": {"a": 8.878, "b": 3.751, "c": 14.02}, "sites": [["Sn", "4c", 0.0149, 0.25, 0.1694], ["Sn", "4c", 0.1649, 0.25, 0.552], ["S", "4c", 0.0195, 0.25, 0.3936], ["S", "4c", 0.1612, 0.25, 0.9952], ["S", "4c", 0.2863, 0.25, 0.7125]]}}, "values": {"volume_Å3_per_atom": 22.92, "density_g_per_cm3": 4.83, "formation_energy_eV_per_atom": -0.441, "band_gap_eV": 0.41, "least_direct_gap_eV": 0.49, "magnetic_order": "none"}, "measured": ["Measured at an unlisted temperature: a = 8.878 Å, b = 3.751 Å and c = 14.020 Å (Kniep et al., Acta Crystallographica B, 1982; COD 9011236). The relaxed volume is 1.9% smaller. In the measured cell, the relaxed fractional coordinates put every atom within 0.06 Å of its measured place."], "notes_on_the_results": {"notes": ["Relaxed Sn₂S₃: space group Pnma, 20 atoms in the primitive cell, 22.92 Å³ per atom, 4.83 g/cm³", "Neighbours: Sn1 has 6 S at 2.65 to 3.26 Å [2 more S at 3.63 Å]. Sn2 has 6 S at 2.50 to 2.61 Å [SnS₆ octahedron, angles 87 to 94°]. S1 has 4 Sn (1 at 2.58, 2 at 2.61 and 1 at 3.08 Å). S2 has 5 Sn (2 at 2.57, 1 at 2.76 and 2 at 3.26 Å). S3 has 3 Sn (1 at 2.50 and 2 at 2.65 Å). The shortest Sn–Sn distance is 3.77 Å.", "The strongest bonds, judged by their lengths, form chains, and the shortest contact between those is Sn–S at 3.08 Å.", "Formation energy: −0.441 eV per atom, from white Sn (space group I4_1/amd; PBEsol puts this form 30 meV per atom lower than grey Sn) and orthorhombic S₈ (space group Fddd).", "Magnetism: no moments survive from a start with parallel spins.", "Band gap (PBEsol): 0.41 eV, indirect, from a point near k = (0.13, 0.02, 0.02) to the zone-boundary point k = (0, 0.5, 0.5). The least direct gap is 0.49 eV, at a point near k = (0.01, 0, 0.4). Here k is in the reciprocal axes of the conventional cell."]}, "run_times": {"this_calculation": ["VASP, PBEsol single point (20 atoms, 12 k-points, spin-polarised, light settings): 94 s on 32 vCPUs (AMD EPYC).", "The learned potential PET-OMat, finite-difference Hessian to precondition DFT's relaxation, 2 runs (20 atoms): 7 to 11 s each on 4 vCPUs (Intel Xeon).", "VASP, PBEsol relaxation, 2 runs (20 atoms): 4.3 min (48 k-points, 3 steps) and 7.9 min (20 k-points, 7 steps) on 32 vCPUs (AMD EPYC).", "VASP, PBEsol single point with band energies (20 atoms, 48 k-points, bands at 181 k-points): 11 min on 32 vCPUs (AMD EPYC).", "Together these used 13 vCPU-hours."]}}